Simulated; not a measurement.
{"formula": "Cr2TiO4", "space_group": "I4_1/amd", "property": "phonon spectrum", "method": {"name": "harmonic phonons by finite displacements in r²SCAN+U", "program": "The DFT code for the forces and phonopy 4.13 for the dynamical matrices, with our own scripts for the force constants, their interpolation and the sums", "known_error": "In our tests of r²SCAN on magnetic insulators, mostly with a U, the highest optical frequency at Γ, without any longitudinal shift, was typically 1% from the measured one and at worst 35% (17 crystals), and the entropy, which lacks the spins' part, up to 22% too low (4). Those tests had phonopy's usual interpolation, and not this one, which hasn't been tested against measurement. It's least sure for the softest sound waves, which it can make too stiff or too soft, and so for the displacements, above all in layers, chains or molecules."}, "notes": ["The force constants are from frozen waves at 4 distinct wavevectors, on a superlattice that is at least 11 Å across.", "Its magnetic state has less symmetry than its space group, as has any distortion that comes with it, which can split modes, and where it makes two kinds of one named point, the softer is listed.", "The LO–TO splitting is from Born charges and ε∞ found by perturbation theory with PBEsol+U, on the crystal as relaxed in PBEsol+U, with a U of 2.8 eV on Cr, so the longitudinal modes and the highest frequency are less sure than the rest.", "The optical frequencies at Γ are without the shift of the longitudinal modes.", "The sums over the modes are given whether or not the crystal survives to each temperature, and leave out anharmonicity, thermal expansion and the spins' part.", "An instability between the calculated wavevectors could be missed, as could a weak one to a uniform strain.", "The Debye temperature is that of a Debye spectrum with the same mean frequency, and can lie far from the usual one, which rests on the sound waves.", "Wavevectors q are in the reciprocal axes of the conventional cell.", "The remaining notes are on the crystal's structure and ground state.", "In our tests on oxides, the gap in r²SCAN with a U missed measured ones by 0.5 eV on average, and was about as often too wide as too narrow.", "r²SCAN+U can choose the wrong magnetic order, or give one to a crystal that really has none."], "caution": "The crystal's structure or ground state is in some doubt; see the notes after the results.", "structure": {"origin_choice": 2, "cell": {"a": 5.754, "c": 10.396}, "sites": [["Cr", "8c", 0, 0, 0], ["Ti", "4b", 0, 0.25, 0.375], ["O", "16h", 0, 0.0107, 0.7263]], "relaxed_in": "r²SCAN+U (U = 1 eV on Cr and 1.4 eV on Ti)", "starting_structure": "a calculated one from the Open Quantum Materials Database"}, "values": {"has_imaginary_modes": false, "highest_frequency_cm-1": 810, "optical_frequencies_at_gamma_cm-1": [117, 117, 119, 119, 141, 144, 153, 175, 175, 206, 206, 207, 234, 250, 263, 266, 266, 311, 342, 377, 414, 415, 415, 420, 423, 443, 465, 465, 487, 500, 500, 642, 642, 658, 664, 664, 736, 760, 784], "highest_longitudinal_frequency_at_gamma_cm-1": 801, "frequencies_at_zone_boundary_cm-1": {"q = (0, 0, 1)": [49, 67, 73, 73, 83, 89, 101, 125, 162, 162, 185, 197, 218, 222, 222, 223, 256, 257, 292, 292, 330, 330, 390, 390, 410, 411, 412, 412, 462, 466, 470, 470, 495, 503, 651, 652, 656, 657, 746, 746, 775, 775], "q = (1/2, 0, 1/2)": [71, 73, 90, 91, 111, 112, 120, 133, 155, 171, 185, 188, 194, 204, 228, 231, 244, 264, 298, 304, 311, 353, 362, 363, 388, 405, 428, 430, 451, 468, 475, 495, 500, 506, 654, 654, 658, 678, 691, 759, 782, 805], "q = (1/2, 1/2, 0)": [95, 98, 102, 107, 107, 118, 165, 165, 171, 181, 188, 193, 210, 213, 216, 218, 236, 238, 308, 308, 321, 323, 330, 331, 415, 416, 441, 442, 442, 444, 469, 475, 503, 505, 652, 652, 704, 704, 738, 738, 764, 764]}, "dispersion_cm-1": {"(ζ, 0, 0)": {"ζ = 0": [0, 0, 0, 117, 117, 119, 119, 141, 144, 153, 175, 175, 206, 207, 207, 234, 250, 263, 266, 266, 311, 342, 377, 414, 415, 419, 420, 423, 443, 465, 476, 487, 500, 500, 642, 658, 664, 664, 736, 760, 784, 801], "ζ = 1/2*": [67, 78, 87, 95, 109, 116, 119, 137, 153, 173, 182, 187, 191, 203, 225, 240, 245, 261, 297, 300, 314, 354, 358, 362, 391, 406, 427, 430, 451, 468, 474, 495, 502, 503, 651, 657, 659, 677, 696, 758, 780, 807], "ζ = 1": [49, 67, 73, 73, 83, 89, 101, 125, 162, 162, 185, 197, 218, 222, 222, 223, 256, 257, 292, 292, 330, 330, 390, 390, 410, 411, 412, 412, 462, 466, 470, 470, 495, 503, 651, 652, 656, 657, 746, 746, 775, 775]}, "(ζ, ζ, 0)": {"ζ = 0": [0, 0, 0, 117, 117, 119, 119, 141, 144, 153, 175, 175, 206, 207, 207, 234, 250, 263, 266, 266, 311, 342, 377, 414, 415, 419, 420, 423, 443, 465, 476, 487, 500, 500, 642, 658, 664, 664, 736, 760, 784, 801], "ζ = 1/4*": [57, 81, 95, 111, 118, 122, 133, 156, 158, 164, 177, 179, 199, 199, 202, 217, 238, 268, 272, 317, 318, 351, 358, 369, 387, 404, 423, 441, 447, 469, 472, 489, 497, 509, 651, 657, 674, 676, 723, 755, 781, 790], "ζ = 1/2": [95, 98, 102, 107, 107, 118, 165, 165, 171, 181, 188, 193, 210, 213, 216, 218, 236, 238, 308, 308, 321, 323, 330, 331, 415, 416, 441, 442, 442, 444, 469, 475, 503, 505, 652, 652, 704, 704, 738, 738, 764, 764]}, "(0, 0, ζ)": {"ζ = 0": [0, 0, 0, 117, 117, 119, 119, 141, 144, 175, 175, 180, 206, 206, 207, 234, 250, 266, 266, 291, 311, 342, 377, 414, 415, 415, 421, 423, 443, 465, 465, 487, 500, 500, 642, 642, 664, 664, 736, 760, 760, 784], "ζ = 1/2*": [37, 38, 42, 101, 103, 109, 112, 124, 154, 175, 178, 187, 212, 212, 216, 231, 260, 261, 264, 304, 308, 345, 380, 404, 412, 413, 417, 417, 453, 463, 466, 482, 497, 503, 647, 648, 660, 660, 735, 757, 767, 782], "ζ = 1": [49, 67, 73, 73, 83, 89, 101, 125, 162, 162, 185, 197, 218, 222, 222, 223, 256, 257, 292, 292, 330, 330, 390, 390, 410, 411, 412, 412, 462, 466, 470, 470, 495, 503, 651, 652, 656, 657, 746, 746, 775, 775]}}, "density_of_states": {"bin_width_cm-1": 50, "percent_of_modes": [1, 7, 12, 11, 10, 5, 7, 6, 9, 10, 3, 0, 1, 9, 2, 7, 0]}, "mean_frequency_cm-1": 359, "mean_frequency_by_element_cm-1": {"Cr": 229, "Ti": 361, "O": 424}, "debye_temperature_of_the_mean_frequency_K": 689, "widest_gap_cm-1": 132, "branch_groups": [{"branches": 34, "range_cm-1": [0, 510], "kinetic_energy_percent": {"O": 52, "Cr": 35, "Ti": 13}}, {"branches": 8, "range_cm-1": [642, 810], "kinetic_energy_percent": {"O": 80, "Ti": 19}}], "zero_point_energy_meV_per_atom": 66.8, "vibrational_free_energy_meV_per_atom": {"50 K": 67, "100 K": 65, "200 K": 55, "298 K": 38, "600 K": -49, "1000 K": -221}, "vibrational_entropy_J_per_K_mol_atoms": {"50 K": 1.4, "100 K": 5.2, "200 K": 13.2, "298 K": 20.0, "600 K": 34.9, "1000 K": 47.0}, "isochoric_heat_capacity_J_per_K_mol_atoms": {"50 K": 3.1, "100 K": 8.1, "200 K": 15.1, "298 K": 19.0, "600 K": 23.1, "1000 K": 24.2}, "isochoric_specific_heat_at_298_K_J_per_g_K": 0.616, "mean_on_site_force_constant_N_per_m": {"Cr": 218, "Ti": 503, "O": 212}, "rms_displacement_along_one_axis_at_298_K_Å": {"Cr": 0.093, "Ti": 0.082, "O": 0.104}, "rms_displacement_along_one_axis_at_0_K_Å": {"Cr": 0.045, "Ti": 0.041, "O": 0.061}, "rms_displacement_by_axis_at_298_K_Å": {"Cr": {"c": 0.125, "perpendicular to c": 0.072}, "Ti": {"c": 0.106, "perpendicular to c": 0.066}, "O": {"c": 0.14, "perpendicular to c": 0.081}}}, "ground_state": {"method": "r²SCAN+U", "program": "dft", "energy_above_hull_meV_per_atom": 113, "magnetic_order": "antiferromagnetic"}, "notes_on_the_results": {"notes": ["For the interpolation, each force constant, apart from the dipoles' part, which is summed by Ewald's method, is shared among its pair's periodic images, with weights that fall as the seventh power of their distance, and the shares are then adjusted to meet Born and Huang's conditions of rotational invariance and zero stress. That leaves the modes at the superlattice's own wavevectors as they were calculated.", "The zone's boundary is listed only where a wave doubles the cell. The softest mode there has 51% of its kinetic energy on Cr and 44% on O, and moves the atoms mostly perpendicular to c. O moves furthest.", "The forces are those of its calculated antiferromagnetic order at 0 K.", "The dispersion's lines are in the reciprocal axes of the conventional cell, and run from Γ up to the wave that doubles the primitive cell. A point with * is interpolated, which is least sure for the lowest branches, and can make a real mode imaginary, or an imaginary one real. At ζ = 0 the longitudinal modes have their shift for that direction.", "The remaining notes are on the crystal's structure and ground state.", "The lowest calculated mixture of competing phases rests on the fitted energy of Cr, with which that metal's compounds are usually off by 0.1 eV for each of its atoms, and seldom by over 0.3. Alloys and other metal-rich compounds of Cr are left out in r²SCAN+U, and one of them might lower the mixture.", "In its magnetic order, a distortion shifts atoms by up to 0.02 Å, which is averaged out in the structure that is given."]}, "run_times": {"this_property": ["r²SCAN+U single point (28 atoms, 64 k-points, spin-polarised): 58 s on 4 vCPUs (AMD EPYC).", "r²SCAN+U single point, 50 runs (spin-polarised): from 36 s (28 atoms, 64 k-points) to 2.2 min (56 atoms, 32 k-points) on 16 vCPUs, summing to 62 min.", "PBEsol+U single point, 3 runs (28 atoms, spin-polarised): from 22 s (36 k-points) to 46 s (128 k-points) on 4 vCPUs (AMD EPYC), summing to 91 s.", "PBEsol+U search for the lowest filling of the orbitals (28 atoms, 8 k-points, spin-polarised, light settings): 8 s on 4 vCPUs (AMD EPYC).", "PBEsol+U relaxation (28 atoms, 36 k-points, spin-polarised, 7 steps): 23 s on 16 vCPUs (AMD EPYC).", "PBEsol+U single point with band energies, 3 runs (28 atoms, 128 k-points, spin-polarised): from 18 s (bands at 6 k-points) to 37 s (bands at 42 k-points) on 16 vCPUs (AMD EPYC), summing to 74 s.", "PBEsol+U DFPT permittivity and Born charges with their ground state (28 atoms, 75 k-points, further k-points of its own for the field's response, spin-polarised): 58 s on 16 vCPUs (AMD EPYC).", "phonopy, phonon spectrum and thermal properties from given force constants (14 atoms): 3 s on 4 vCPUs (AMD EPYC).", "phonopy, phonon spectrum and thermal properties from given force constants (14 atoms): 20 s on 1 vCPU (Intel Xeon).", "phonopy, phonon density of states from given force constants (14 atoms): 7 s on 1 vCPU (Intel Xeon).", "phonopy, phonon dispersion from given force constants (14 atoms): 1 s on 1 vCPU (Intel Xeon).", "Together these used 17 vCPU-hours."]}}